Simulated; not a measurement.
{"formula": "Eu4Sb2O", "space_group": "I4/mmm", "property": "band gap", "method": {"name": "HSE06, without phonons or spin–orbit coupling", "program": "dft", "known_error": "In our tests HSE06 and r²SCAN disagreed on which magnets are half-metals, as on Co₂MnSi and Co₂FeSi, and we have no test of one spin's gap against measurement."}, "notes": ["HSE06 exaggerates a metal's splitting of the spins, and can make a half-metal of one that really has no such gap, or no moments.", "The calculation keeps the crystal's symmetry, so it could miss a gap that needs orbitals or charges to order, or atoms to pair.", "The remaining notes are on the crystal's structure and ground state.", "r²SCAN can make the volume of a compound of divalent Eu 5% too small."], "caution": "The crystal's structure or ground state is in some doubt; see the notes after the results.", "structure": {"cell": {"a": 4.839, "c": 16.73}, "sites": [["Eu", "4c", 0, 0.5, 0], ["Eu", "4e", 0, 0, 0.1661], ["Sb", "4e", 0, 0, 0.3618], ["O", "2a", 0, 0, 0]], "relaxed_in": "r²SCAN+rVV10", "starting_structure": "a calculated one from the Materials Project"}, "values": {"band_gap_eV": 0.0, "gap_of_one_spin_eV": 1.42}, "ground_state": {"method": "r²SCAN+rVV10", "program": "dft", "energy_above_hull_meV_per_atom": 0, "band_gap_eV": 0.0, "band_gap_with_spin_orbit_eV": 0.0, "magnetic_order": "ferromagnetic"}, "notes_on_the_results": {"notes": ["The valence and conduction bands overlap, by at least 0.03 eV.", "It is a half-metal in HSE06: the minority spin has a gap of 1.42 eV, with the Fermi level about 0.9 eV above the gap's lower edge.", "In r²SCAN+rVV10 it is a half-metal too.", "The remaining notes are on the crystal's structure and ground state.", "r²SCAN puts europium's filled 4f states too high, which often closes a gap, and then makes its magnetic order unreliable. In that functional the crystal's electrons nearly fill whole bands, so the real one may well be a semiconductor.", "Spin–orbit coupling takes the ground state's density of states at the Fermi level from 0.08 to 0.22 per eV per atom.", "r²SCAN+rVV10 can choose the wrong magnetic order in a metal."]}, "run_times": {"this_property": ["HSE06 single point with band energies, 2 runs (7 atoms, 72 k-points, bands at 6 k-points, spin-polarised): 3.3 to 3.8 min each on 16 vCPUs (AMD EPYC).", "PBEsol+U single point, 2 runs (7 atoms, 3×3×3 k-mesh, spin-polarised): 5 to 6 s each on 4 vCPUs (AMD EPYC).", "PBEsol+U search for the lowest filling of the orbitals (7 atoms, 3×3×3 k-mesh, spin-polarised, light settings): 11 s on 4 vCPUs (AMD EPYC).", "Together these used 1.9 vCPU-hours."]}}